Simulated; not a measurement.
{"material": "amorphous SiO₂/largely crystalline HfO₂ with an oxide layer of 50% Li and 50% Sn, at 3.6×10¹⁴ cations/cm²", "family": "thinner and thicker dipole layers between amorphous silica and largely crystalline hafnia", "design": {"dopant": "Sn", "codopant": "Li", "share": 50, "cations": 4}, "added_cations_1e14_per_cm2": {"Li": 1.81, "Sn": 1.81}, "method": "Learned potentials made this structure. NEP89 quenched the two films, and PET-MAD relaxed them, and then, with every mass set to 25 u, melted the middle of the stack at 5000 K, held it at 3200 K for 4.5 ps, cooled it to 1400 K in 9 ps and then to 100 K, and relaxed it. r²SCAN at 500 eV (PAW, Γ point, dipole correction) then relaxed it for up to 12 steps, towards 0.12 eV/Å. Atoms tagged 0 stayed where the potentials put them, and those tagged 2 moved as one body. The undoped stacks' and crystalline oxides' values were calculated beforehand in the DFT code, with the same PAW files. A threshold shift is the vacuum step of a blank, which is the same stack with a layer of HfO₂, less this stack's. The blank's layer has as many cations as this one. What HSE06 adds to the blank is taken from a blank with eight. No cell was tested for whether bonds still join the silica to the hafnia.", "check_against_measurements": "At this dose the method failed its check. With La, Al and Y, mean shifts from the blank were 0.165 V off, where predicting no shift gives 0.166, though the three came out in the measured order. From the stack with no layer, which wasn't the check's zero, they were 0.05 V off. The measured values were interpolated or scaled from other doses, and the other elements and quantities are unchecked at this one. No measured shift was compared for Li. No measured shift was compared for Sn.", "limits": "There is no silicon channel, gate metal or fixed charge, and the layer was put at the interface by hand. The potentials have no explicit long-range electrostatics. PET-MAD's energies favour large dipoles more than r²SCAN's do, so it probably exaggerates differences between layers. The slab's free faces can set its gap. The melt's height is fixed by an assumed volume for each oxide, which the added thickness mostly repeats.", "note": "This is one small glass. Its step scatters from glass to glass by 0.6 to 1.2 V, depending on the layer, so only the mean of many is a prediction. A state's shares are as the DFT code divides it among the atoms, and another division would give other shares.", "zero_of_the_shifts": "The blank only adds HfO₂ to HfO₂, which should shift nothing, yet its vacuum step lies 0.21 ± 0.05 V from that of the stack with no layer, for an unknown cause. So the zero of these shifts is unsure by about that much, and those from the blank were mostly more negative than the measured ones.", "threshold_shift_of_all_cells_V": {"mean": -0.306, "standard_error": 0.077, "cells": 124, "mean_from_the_stack_with_no_layer": -0.094}, "r2SCAN": {"vacuum_step_hafnia_less_silica_eV": -0.863, "slab_gap_eV": 2.918, "highest_filled_state_shares": {"O": 0.95, "Si": 0.0, "Hf": 0.05, "Sn": 0.0, "Li": 0.0}, "lowest_empty_state_shares": {"O": 0.57, "Si": 0.02, "Hf": 0.06, "Sn": 0.34, "Li": 0.0}, "threshold_shift_V": -0.929, "largest_force_left_eV_per_angstrom": 0.052, "dopants": {"Li": {"effective_coordination_number": 2.85, "oxygen_bond_angstrom": 1.93, "share_of_its_oxygens_on_Si": 0.67, "share_of_its_oxygens_on_Hf": 1.0}, "Sn": {"effective_coordination_number": 4.42, "oxygen_bond_angstrom": 1.988, "share_of_its_oxygens_on_Si": 0.38, "share_of_its_oxygens_on_Hf": 0.62}}, "Si_O_Si_bridges": 41, "oxygens_on_one_Si": 14, "O_O_bonds": 0}, "structure_from_the_learned_potentials": {"cell_angstrom": [10.5, 10.5, 28.0], "elements": "O Si O O O O O O O O O O O Si Si Si O O Si Si O O O O Si Si O Si Si O Si O Si O O O O Si O Si Si O O O Si O O O O O Si O O O O O O O Si O Si O Si O O Si Si Si Si O O O O Hf O O O Hf O O O Hf O O Hf O O Hf Hf O O Hf O O O O Hf O O O O Hf Hf O Hf O Hf Hf O Hf O O O Hf O O Hf O O Hf O O O Hf Hf O Hf O O O O Hf Hf O O Hf O O O O O Hf O O O Sn O Li O Li O Sn O", "tags": "100110001110111100110010000011100110110001111101011010011110000111001100121121222111221122211111122121222221211212221121221121112212211221112221111111111", "positions_angstrom": [[8.243, 0.358, 11.443], [8.002, 7.991, 6.284], [7.133, 3.147, 7.655], [7.837, 6.607, 9.787], [3.254, 1.482, 11.764], [8.863, 3.274, 5.747], [6.727, 7.056, 5.897], [1.797, 2.548, 8.734], [2.378, 5.368, 11.056], [9.732, 3.749, 14.404], [3.281, 7.809, 10.189], [3.029, 1.208, 6.82], [10.389, 9.626, 12.254], [4.551, 0.54, 12.009], [8.714, 2.428, 14.282], [3.706, 4.457, 14.611], [7.755, 9.486, 5.622], [6.931, 1.698, 5.398], [2.679, 2.431, 12.949], [4.1, 8.807, 13.83], [6.109, 5.636, 8.03], [7.339, 0.576, 7.758], [0.205, 3.66, 10.331], [2.779, 5.827, 8.636], [5.842, 5.8, 6.443], [6.678, 1.872, 8.525], [9.803, 2.257, 8.203], [6.895, 0.259, 6.2], [4.432, 8.872, 9.696], [1.467, 3.382, 12.499], [1.022, 4.522, 11.448], [10.271, 7.116, 8.415], [10.006, 3.238, 6.884], [2.715, 8.277, 13.182], [8.058, 2.359, 15.775], [5.298, 10.439, 6.202], [4.993, 5.796, 10.302], [7.358, 1.712, 11.602], [10.113, 4.796, 7.33], [2.876, 5.554, 7.036], [8.895, 7.682, 9.073], [7.179, 2.203, 10.04], [7.947, 2.67, 12.8], [4.672, 9.915, 10.88], [1.509, 0.939, 15.485], [9.384, 0.983, 14.022], [8.03, 8.326, 7.869], [2.069, 1.435, 14.062], [1.516, 6.285, 6.451], [5.867, 1.42, 12.085], [9.653, 10.23, 10.947], [4.183, 9.732, 8.368], [4.441, 10.324, 13.445], [0.881, 2.665, 6.235], [4.234, 6.1, 6.312], [9.366, 8.909, 10.032], [3.138, 5.89, 14.184], [5.4, 7.862, 13.592], [3.392, 6.164, 10.084], [3.01, 3.944, 6.842], [10.464, 6.344, 6.991], [6.355, 4.455, 5.628], [4.367, 0.51, 7.405], [0.023, 5.61, 12.091], [0.071, 0.906, 10.252], [6.224, 6.479, 9.41], [2.219, 2.569, 7.154], [7.271, 3.165, 6.042], [0.347, 2.303, 9.447], [5.76, 8.028, 9.359], [9.401, 7.14, 5.985], [5.075, 1.674, 8.308], [7.437, 1.858, 18.85], [9.146, 10.061, 22.174], [3.99, 10.168, 18.795], [1.903, 9.345, 17.781], [5.646, 8.598, 20.781], [9.0, 5.821, 18.35], [2.146, 0.82, 20.594], [2.147, 3.346, 20.782], [7.396, 0.855, 22.55], [9.757, 9.584, 14.203], [3.913, 3.408, 13.38], [7.784, 5.927, 13.9], [7.395, 7.479, 21.07], [3.894, 6.105, 22.542], [3.947, 7.325, 18.941], [3.753, 3.257, 17.172], [2.146, 10.063, 22.175], [3.897, 8.913, 22.602], [9.144, 0.815, 20.591], [5.602, 0.919, 18.438], [9.615, 4.011, 17.564], [0.617, 5.711, 15.362], [2.654, 1.224, 16.632], [7.438, 7.426, 18.941], [9.103, 1.766, 17.712], [3.896, 0.855, 22.545], [2.146, 8.596, 20.783], [7.973, 8.861, 15.102], [5.647, 6.072, 20.589], [2.238, 5.955, 18.497], [3.896, 2.23, 21.075], [9.146, 3.341, 20.786], [5.646, 4.814, 22.171], [7.393, 3.665, 22.6], [3.894, 7.481, 21.072], [0.574, 3.891, 16.201], [7.395, 8.913, 22.597], [3.765, 8.71, 17.445], [3.751, 2.11, 18.937], [0.397, 3.662, 22.6], [0.288, 1.866, 16.094], [5.647, 10.064, 22.174], [9.148, 8.592, 20.782], [0.393, 6.103, 22.55], [7.802, 8.75, 17.292], [8.743, 6.977, 16.771], [9.149, 6.065, 20.59], [2.126, 0.612, 18.552], [2.14, 6.069, 20.592], [3.896, 3.664, 22.6], [4.905, 4.434, 15.687], [1.971, 7.314, 14.914], [0.395, 7.476, 21.076], [2.556, 6.972, 16.814], [5.754, 6.064, 18.421], [1.789, 4.152, 17.814], [0.396, 8.912, 22.602], [7.395, 6.106, 22.542], [5.376, 2.154, 16.944], [2.146, 4.813, 22.174], [7.395, 2.228, 21.076], [8.964, 10.307, 17.411], [7.187, 4.833, 18.163], [0.396, 2.227, 21.074], [5.646, 3.347, 20.78], [0.373, 6.659, 18.836], [4.169, 4.842, 18.347], [0.357, 1.707, 18.832], [5.648, 0.821, 20.593], [9.146, 4.812, 22.174], [0.394, 0.853, 22.546], [5.898, 7.208, 16.659], [0.93, 9.924, 15.242], [9.735, 5.763, 13.889], [3.649, 8.76, 15.4], [1.22, 8.227, 12.09], [0.068, 7.661, 13.978], [6.592, 3.448, 16.32], [6.035, 9.71, 17.439], [6.751, 7.25, 14.861], [2.534, 3.671, 15.482]]}, "structure_after_r2SCAN": {"cell_angstrom": [10.5, 10.5, 28.0], "elements": "O Si O O O O O O O O O O O Si Si Si O O Si Si O O O O Si Si O Si Si O Si O Si O O O O Si O Si Si O O O Si O O O O O Si O O O O O O O Si O Si O Si O O Si Si Si Si O O O O Hf O O O Hf O O O Hf O O Hf O O Hf Hf O O Hf O O O O Hf O O O O Hf Hf O Hf O Hf Hf O Hf O O O Hf O O Hf O O Hf O O O Hf Hf O Hf O O O O Hf Hf O O Hf O O O O O Hf O O O Sn O Li O Li O Sn O", "tags": "100110001110111100110010000011100110110001111101011010011110000111001100121121222111221122211111122121222221211212221121221121112212211221112221111111111", "positions_angstrom": [[8.283, 0.328, 11.423], [8.002, 7.991, 6.284], [7.133, 3.147, 7.655], [7.844, 6.604, 9.792], [3.327, 1.396, 11.714], [8.863, 3.274, 5.747], [6.727, 7.056, 5.897], [1.797, 2.548, 8.734], [2.395, 5.348, 11.048], [9.846, 3.65, 14.394], [3.313, 7.799, 10.175], [3.029, 1.208, 6.82], [10.411, 9.53, 12.244], [4.622, 0.466, 12.0], [8.825, 2.331, 14.259], [3.847, 4.327, 14.586], [7.755, 9.486, 5.622], [6.931, 1.698, 5.398], [2.757, 2.35, 12.898], [4.171, 8.694, 13.789], [6.109, 5.636, 8.03], [7.339, 0.576, 7.758], [0.21, 3.641, 10.336], [2.779, 5.827, 8.636], [5.842, 5.8, 6.443], [6.678, 1.872, 8.525], [9.803, 2.257, 8.203], [6.895, 0.259, 6.2], [4.464, 8.853, 9.674], [1.549, 3.3, 12.445], [1.064, 4.472, 11.451], [10.271, 7.116, 8.415], [10.006, 3.238, 6.884], [2.776, 8.148, 13.18], [8.189, 2.235, 15.754], [5.298, 10.439, 6.202], [5.009, 5.787, 10.307], [7.401, 1.675, 11.605], [10.113, 4.796, 7.33], [2.876, 5.554, 7.036], [8.895, 7.682, 9.073], [7.175, 2.177, 10.047], [8.027, 2.608, 12.802], [4.793, 9.866, 10.859], [1.628, 0.824, 15.439], [9.48, 0.879, 13.984], [8.03, 8.326, 7.869], [2.157, 1.358, 14.019], [1.516, 6.285, 6.451], [5.934, 1.351, 12.132], [9.694, 10.197, 10.952], [4.183, 9.732, 8.368], [4.47, 10.224, 13.418], [0.881, 2.665, 6.235], [4.234, 6.1, 6.312], [9.376, 8.905, 10.015], [3.299, 5.78, 14.2], [5.497, 7.789, 13.502], [3.409, 6.152, 10.083], [3.01, 3.944, 6.842], [10.464, 6.344, 6.991], [6.355, 4.455, 5.628], [4.367, 0.51, 7.405], [0.078, 5.537, 12.146], [0.108, 0.883, 10.255], [6.234, 6.465, 9.41], [2.219, 2.569, 7.154], [7.271, 3.165, 6.042], [0.349, 2.287, 9.448], [5.77, 8.004, 9.296], [9.401, 7.14, 5.985], [5.075, 1.674, 8.308], [7.608, 1.641, 18.82], [9.322, 9.825, 22.152], [4.163, 9.968, 18.754], [2.091, 9.154, 17.72], [5.821, 8.361, 20.759], [9.166, 5.638, 18.338], [2.321, 0.584, 20.572], [2.322, 3.109, 20.76], [7.572, 0.618, 22.528], [9.837, 9.484, 14.21], [4.0, 3.312, 13.321], [7.865, 5.81, 13.89], [7.57, 7.243, 21.048], [4.07, 5.869, 22.52], [4.124, 7.12, 18.924], [3.904, 3.056, 17.135], [2.322, 9.826, 22.153], [4.073, 8.677, 22.58], [9.32, 0.578, 20.569], [5.771, 0.725, 18.407], [9.783, 3.833, 17.557], [0.755, 5.584, 15.352], [2.768, 1.086, 16.595], [7.612, 7.228, 18.908], [9.278, 1.592, 17.685], [4.072, 0.619, 22.523], [2.322, 8.359, 20.761], [8.055, 8.685, 15.07], [5.822, 5.835, 20.567], [2.411, 5.758, 18.478], [4.071, 1.994, 21.053], [9.321, 3.104, 20.764], [5.822, 4.578, 22.149], [7.568, 3.428, 22.578], [4.07, 7.245, 21.05], [0.724, 3.751, 16.18], [7.57, 8.677, 22.575], [3.967, 8.501, 17.423], [3.92, 1.909, 18.903], [0.573, 3.426, 22.578], [0.405, 1.74, 16.052], [5.822, 9.827, 22.152], [9.323, 8.356, 20.76], [0.569, 5.867, 22.528], [7.982, 8.559, 17.244], [8.939, 6.79, 16.748], [9.325, 5.828, 20.568], [2.3, 0.406, 18.52], [2.316, 5.833, 20.57], [4.072, 3.428, 22.578], [5.067, 4.248, 15.632], [2.098, 7.177, 14.931], [0.571, 7.239, 21.054], [2.735, 6.788, 16.801], [5.922, 5.858, 18.407], [1.942, 3.97, 17.792], [0.572, 8.675, 22.58], [7.571, 5.87, 22.52], [5.518, 1.942, 16.897], [2.321, 4.577, 22.152], [7.57, 1.991, 21.054], [9.136, 10.132, 17.286], [7.358, 4.643, 18.161], [0.572, 1.991, 21.052], [5.821, 3.111, 20.758], [0.549, 6.464, 18.818], [4.341, 4.64, 18.301], [0.521, 1.486, 18.795], [5.824, 0.585, 20.571], [9.322, 4.576, 22.152], [0.569, 0.616, 22.524], [6.018, 7.028, 16.633], [1.045, 9.819, 15.194], [9.812, 5.679, 13.953], [3.803, 8.611, 15.375], [1.18, 8.064, 12.191], [0.164, 7.563, 13.996], [6.697, 3.252, 16.232], [6.22, 9.514, 17.423], [6.778, 7.118, 14.8], [2.676, 3.549, 15.459]]}, "run_times": ["melt and quench of 2 cells with the learned potential PET-MAD, 64 runs (153 atoms): 2,410 to 6,810 s each on 4 vCPUs (AMD EPYC, Intel Xeon).", "r²SCAN relaxation, 128 runs (153 atoms): 100 to 807 s each on 16 vCPUs (AMD EPYC, Intel Xeon).", "HSE06 single point, 4 runs (153 atoms): 536 to 932 s each on 16 vCPUs (AMD EPYC, Intel Xeon)."]}